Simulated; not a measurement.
{"formula": "Ca2PdPt2", "space_group": "Immm", "property": "phonon-limited electrical resistivity", "method": {"name": "Harmonic phonons and their coupling to the electrons by linear response in r²SCAN, without spin–orbit coupling, and then the Boltzmann equation, whose result our own script scales to the converged plasma energy", "program": "dft", "known_error": "In our tests it gave 0.35 to 1.6 times the measured resistivities of 37 compounds, and typically 0.85 times."}, "notes": ["The mesh of phonons stands for a supercell 12 Å wide. The electrons' smearing of 0.4 eV, with which the phonons were calculated, can hide a weak charge-density wave. For the sums over the Fermi surface, the phonons and their coupling were interpolated onto a much denser mesh.", "The resistivity that is given without an axis is the inverse of the conductivity's mean over directions, the mean free path is a mean too, and the plasma energy a root mean square.", "Spin–orbit coupling is left out, which may matter with Pt.", "In our tests on 20 superconductors, λ in r²SCAN was typically 1.5 times the value inferred from experiment."], "values": {"resistivity_300K_microohm_cm": 17, "resistivity_by_axis_300K_microohm_cm": {"a": 15, "b": 15, "c": 24}, "resistivity_rise_300K_percent_per_K": 0.35, "resistivity_77K_microohm_cm": 3.4, "resistivity_of_8nm_wire_along_best_of_three_axes_300K_microohm_cm": 30, "current_weighted_mean_free_path_300K_nm": 17, "drude_lifetime_300K_fs": 22, "electronic_thermal_conductivity_by_wiedemann_franz_300K_W_per_m_K": 43, "plasma_energy_eV": 3.6, "plasma_energy_by_axis_eV": {"a": 4.0, "b": 3.9, "c": 2.8}, "root_mean_square_fermi_speed_1e6_m_per_s": 0.53, "states_of_both_spins_at_fermi_level_per_eV_per_atom": 0.37, "electron_phonon_coupling_lambda": 0.25, "transport_electron_phonon_coupling": 0.21, "phonon_energy_below_which_half_of_the_transport_coupling_lies_meV": 10, "phonon_energy_below_which_half_of_the_resistivity_at_77K_lies_meV": 9.6}, "structure": {"cell": {"a": 4.529, "b": 5.43, "c": 8.485}, "sites": [["Ca", "4i", 0, 0, 0.3029], ["Pd", "2b", 0, 0.5, 0.5], ["Pt", "4g", 0, 0.2588, 0]], "relaxed_in": "r²SCAN", "starting_structure": "a calculated one from the Alexandria database"}, "ground_state": {"method": "r²SCAN", "program": "dft", "energy_above_hull_meV_per_atom": 3, "magnetic_order": "none"}, "notes_on_the_results": {"notes": ["In μΩ cm, the resistivity is 1207 times the transport coupling, λ_tr, over the square of the plasma energy in eV, times 0.98 for how fully 300 K excites the phonons, and times 0.91 for the rest: the current favours the states that scatter least, and the bands change within kT of the Fermi level. The rise with temperature and the value at 77 K are by Ziman's formula, which at 77 K lay 10 to 80% above the full Boltzmann equation in our tests.", "The wire is a square one along a, the best of three directions at right angles, whose walls scatter every electron diffusely. Wires in other directions may differ: in our two tests on cubic metals, they gave up to 7% more in NiAl, and about twice as much in ReO₃.", "The mean free path isn't scaled to the converged plasma energy, and its convergence with the mesh for the Fermi surface wasn't checked. With an eighth of the points on the mesh for the Fermi surface, the resistivity comes out 1% higher, and changes by up to 3% along single directions, and the wire's differs by under 1%. The full mesh's density of states is within 3% of the converged one. The phonons' own mesh wasn't refined. At q = (0, 0.5, 0.5) and q = (0.5, 0, 0.5) in the reciprocal axes of the cell that is given, where a distortion would double the primitive cell, the phonons are merely interpolated, so an instability there could be missed."]}, "run_times": {"this_property": ["r²SCAN single point, 2 runs (5 atoms): 9 s (5×5×5 k-mesh) and 24 s (864 k-points) on 4 vCPUs (Intel Xeon).", "r²SCAN relaxation (5 atoms, 384 k-points, 3 steps): 15 s on 4 vCPUs (Intel Xeon).", "r²SCAN DFPT electron–phonon coupling with its ground state, Boltzmann resistivity and Eliashberg equations (5 atoms, 432 k-points, 16-point q-mesh, 8,192-point fine k- and q-mesh): 39 min on 60 vCPUs (Intel Xeon).", "Together these used 39 vCPU-hours."]}}